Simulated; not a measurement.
{"formula": "KPu4S8", "space_group": "C2/m", "property": "magnetic ground state among collinear orders", "method": {"name": "r²SCAN+rVV10", "program": "dft", "known_error": "On compounds of Ce, Yb and the actinides in our tests, it told rightly whether a magnet has a net moment or is an antiferromagnet in 29 of 41, and gave moments to 30 of 43 that have no magnetic order."}, "notes": ["The moments are spins alone, and a site's is that within a sphere whose radius is about 0.4 of its atom's shortest bond.", "A label such as Pu1 counts that element's sites, in the structure's order.", "The values with spin–orbit coupling rest on a further run, with no atom moved and the spins started along c. All the others leave it out. A small change in an actinide's spin doesn't show that the coupling matters little.", "The polarisation is averaged over about 0.1 eV.", "A partly filled 5f shell has several states in r²SCAN, and a calculation can end in one that is up to 0.1 eV per atom above the lowest, with another gap and another ranking of the magnetic orders.", "The moments on plutonium are the spins alone, without the orbital moment, which opposes the spin and is usually as large or larger. The real moments on plutonium, and their order, may be quite different, or they may vanish. With five 5f electrons plutonium's real moment is about 1 μB at most, and with six it is zero, so a larger spin here doesn't mean a larger real moment.", "r²SCAN+rVV10 can give a metal moments that are too large, or that the real one lacks, and can choose the wrong order."], "caution": "Some of these results are doubtful; see the notes after them.", "values": {"magnetic_order": "ferromagnetic", "kind_of_order_is_decided_in_this_method": false, "net_moment_μB_per_formula_unit": 17.0, "magnetisation_T": 0.47, "site_moments_μB": {"Pu1": 4.28, "Pu2": 4.15, "S1": -0.14, "S2": -0.15, "S3": -0.12}, "spin_polarisation_at_fermi_level_percent": 100, "whole_band_gap_of_the_insulating_spin_eV": 2.91, "with_spin_orbit": {"sizes_of_spin_moments_μB": {"Pu": 3.99}, "net_spin_moment_μB_per_formula_unit": 16.37}, "without_it_on_the_same_k_points": {"sizes_of_spin_moments_μB": {"Pu": {"from": 4.15, "to": 4.28}}, "net_spin_moment_μB_per_formula_unit": 17.0}, "list_of_orders": [{"order": "parallel spins", "energy_meV_per_magnetic_atom": 0}, {"order": "spins opposed in none of the Pu1–Pu1 pairs at 4.01 Å, none of the Pu1–Pu2 pairs at 4.01 Å, none at 4.05 Å and all of the Pu2–Pu2 pairs at 7.11 Å", "energy_meV_per_magnetic_atom": 0.0}, {"order": "spins opposed in none of the Pu1–Pu1 pairs at 4.01 Å, none of the Pu1–Pu2 pairs at 4.01 Å, half at 4.05 Å and none of the Pu2–Pu2 pairs at 7.11 Å", "energy_meV_per_magnetic_atom": 25}, {"order": "spins opposed in all of the Pu1–Pu1 pairs at 4.01 Å, half of the Pu1–Pu2 pairs at 4.01 Å, none at 4.05 Å and none of the Pu2–Pu2 pairs at 7.11 Å", "energy_meV_per_magnetic_atom": 28}]}, "structure": {"cell": {"a": 13.93, "b": 8.08, "c": 10.146, "beta": 132.68}, "sites": [["K", "2a", 0, 0, 0], ["Pu", "4h", 0, 0.2521, 0.5], ["Pu", "4i", 0.2627, 0, 0.5235], ["S", "4i", 0.001, 0, 0.3225], ["S", "4i", 0.4836, 0, 0.3055], ["S", "8j", 0.2394, 0.2382, 0.3145]], "relaxed_in": "r²SCAN+rVV10", "starting_structure": "a calculated one from the Alexandria database"}, "ground_state": {"method": "r²SCAN+rVV10", "program": "dft", "energy_above_hull_meV_per_atom": 114}, "notes_on_the_results": {"notes": ["By their coarse meshes of k-points, the list's energies can be several meV off.", "The magnetic order is undecided, since the lowest states are too close to rank with confidence. The values are for one of them.", "This is the lowest state found from 22 collinear starts. The list's distances and energies, per Pu, are from rougher runs with fewer k-points, on the structure relaxed from parallel spins. The list leaves out further states, from +25 up.", "The ground state's Fermi level lies less than 0.1 eV above a gap of about 0.4 eV, with 1 electron between them for every 13 atoms. It is a half-metal, with its gap in the minority spin. r²SCAN puts the filled 5f levels of plutonium too high and the empty ones too low, which can close a gap, and then makes its magnetic order and spin polarisation unreliable.", "Spin–orbit coupling takes the ground state's density of states at the Fermi level from 0.88 to 0.66 per eV per atom. So large a change may come from a sharp peak, and is then unreliable."]}}